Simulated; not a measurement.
{"formula": "Ca2Sb", "space_group": "I4/mmm", "property": "band gap", "method": {"name": "HSE06, without phonons or spin–orbit coupling, but for the values that name the coupling", "program": "dft"}, "notes": ["HSE06's band edges were sought on its k-mesh, at points where the ground state's bands lie at or near their edges, and where its own levels pointed to a narrower gap. So a place that symmetry doesn't fix is usually taken from those bands, and is only rough.", "The change that spin–orbit coupling makes to the gap is from HSE06 made self-consistent with it.", "Coordinates of k are in the reciprocal axes of the conventional cell.", "The remaining notes are on the crystal's structure and ground state.", "The ground state's two gaps alone don't show whether spin–orbit coupling has inverted the bands."], "values": {"band_gap_eV": 0.43, "gap_type": "indirect", "valence_top_at": "near k = (0.33, 0.33, 1)", "conduction_bottom_at": "zone-boundary point k = (0.5, 0.5, 0.5)", "least_direct_gap_eV": 0.62, "least_direct_gap_at": "zone-boundary point k = (0.5, 0.5, 0.5)", "band_gap_with_spin_orbit_eV": 0.43, "least_direct_gap_with_spin_orbit_eV": 0.62}, "structure": {"cell": {"a": 4.742, "c": 16.643}, "sites": [["Ca", "4c", 0, 0.5, 0], ["Ca", "4e", 0, 0, 0.1751], ["Sb", "4e", 0, 0, 0.3644]], "relaxed_in": "r²SCAN+rVV10", "starting_structure": "a calculated one from the Materials Project"}, "ground_state": {"method": "r²SCAN+rVV10", "program": "dft", "energy_above_hull_meV_per_atom": 0, "band_gap_eV": 0.08, "band_gap_with_spin_orbit_eV": 0.08, "magnetic_order": "none"}, "notes_on_the_results": {"on_the_method": {"known_error": "In our tests on 27 semiconductors to which it gave under 1 eV, HSE06 missed the measured gap by 0.2 eV on average."}}, "run_times": {"this_property": ["HSE06 single point with band energies, 2 runs (6 atoms, 72 k-points): 27 s (bands at 2 k-points) and 33 s (bands at 3 k-points) on 16 vCPUs (AMD EPYC).", "HSE06+SOC single point with band energies, 2 runs (6 atoms, 72 k-points): 2.7 min (bands at 2 k-points) and 3.4 min (bands at 3 k-points) on 16 vCPUs.", "Together these used 1.9 vCPU-hours."]}}